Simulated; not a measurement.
{"formula": "Al2SiS", "space_group": "I-42d", "property": "piezoelectric response", "method": {"name": "r²SCAN, from the Berry phases and stresses of strained cells, the Born charges and the vibrations at Γ, at 0 K", "program": "dft", "known_error": "In our tests of r²SCAN on three crystals like wurtzite, d₃₃ was 2 to 20% from the measured one, and a soft crystal's coefficients, or those whose electrons' and atoms' parts largely cancel, can be much further off."}, "notes": ["The coefficients are the independent ones of one domain, in Voigt's notation, with x along a and y in the plane of a and b. e is for a held strain, and d for a free crystal.", "The remaining notes are on the crystal's structure and ground state.", "The gap in r²SCAN is typically 20 to 30% too narrow, by our tests."], "caution": "Some of these results are doubtful; see the notes after them.", "values": {"largest_longitudinal_e_C_per_m2": 0.19, "largest_longitudinal_d_pC_per_N": 1.9, "largest_shear_d_pC_per_N": 3.8, "size_of_hydrostatic_d_pC_per_N": 0.0, "largest_longitudinal_g_mV_m_per_N": 17.8, "largest_thickness_coupling_k2_percent": 0.2, "largest_shear_thickness_coupling_k2_percent": 0.7, "largest_clamped_film_e31f_C_per_m2": 0.18, "largest_harvesting_figure_GPa": 0.3, "e_C_per_m2": {"e14": 0.18, "e36": 0.12}, "d_pC_per_N": {"d14": 3.8, "d36": 2.2}, "elastic_constants_GPa": {"C11": 103, "C12": 58.8, "C13": 52.4, "C33": 112, "C44": 49.0, "C66": 54.0}}, "structure": {"cell": {"a": 5.545, "c": 11.265}, "sites": [["Al", "8d", 0.2469, 0.25, 0.125], ["Si", "4a", 0, 0, 0], ["S", "4b", 0, 0, 0.5]], "relaxed_in": "r²SCAN", "starting_structure": "a calculated one from the Alexandria database"}, "ground_state": {"method": "r²SCAN", "program": "dft", "energy_above_hull_meV_per_atom": 77, "magnetic_order": "none"}, "notes_on_the_results": {"notes": ["The longitudinal e is largest in size along (x, y, z) = (0.58, 0.58, 0.58), at +0.19 C/m². Of that, +0.87 comes from the electrons with the atoms held, and −0.68 from the atoms' shifts.", "A plate's most nearly longitudinal thickness vibration has a coupling k² of up to 0.2%, with the plate's normal along (x, y, z) = (0.58, 0.58, 0.57). Along it, the static permittivity with the cell held is 11.8, and the stiffness against stretching is 139 GPa. A shear thickness vibration's k² is up to 0.7%, with the normal along the lattice's [110]. Its motion is along (x, y, z) = (0.00, 0.00, 1.00), with an e of 0.18 C/m² in size and a stiffness at zero field of 49.0 GPa. The static permittivity along that normal is 11.6.", "In a film that its substrate holds in the plane, the transverse coefficient e₃₁,f, which is the charge on its faces for a stretch in the plane, is up to 0.18 C/m² in size, with the film's normal along a. With that normal, e₃₁,f is −0.18 C/m² for a stretch along (x, y, z) = (0.00, 0.71, −0.71), against +0.18 for one across that. Of the −0.18, −0.77 comes from the electrons with the atoms held, and +0.59 from the atoms' shifts. The harvesting figure e₃₁,f²/ε is up to 0.3 GPa, with the normal along a, where the film's relative permittivity is 11.6.", "In size, the largest longitudinal d is 1.9 pC/N, along (x, y, z) = (0.58, 0.58, 0.58). The largest voltage coefficient g of a plate with electrodes on its faces, which is d over the free crystal's permittivity, both along its normal, is 17.8 mV m/N, along (x, y, z) = (0.58, 0.58, 0.57). The largest shear coefficient of any cut is 3.8 pC/N in size, with the field along a, and the shear in the plane normal to the field. The crystal isn't polar, so an equal pressure on all sides gives no polarisation.", "The electrons' and the atoms' parts largely cancel, so e and the figures that follow from it are rough."]}, "run_times": {"this_property": ["r²SCAN DFPT Γ-point phonons, permittivity and Born charges with their ground state (8 atoms, 5×5×5 k-mesh, further k-points of its own for the field's response): 18 s on 16 vCPUs (AMD EPYC).", "r²SCAN single point with Berry-phase polarisation, 5 runs (8 atoms, 6×6×6 k-mesh): 15 to 24 s each on 4 vCPUs (AMD EPYC), summing to 1.7 min.", "Together these used 12 vCPU-minutes."]}}